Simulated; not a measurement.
{"formula": "Ta4VMo5", "space_group": "P4/mmm", "property": "Bader charges", "method": {"name": "r²SCAN, with Bader's analysis of the density", "program": "our DFT code", "known_error": "In our tests on over 100 crystals, our DFT code's and VASP's mean charges of an element differed by 0.01 e in the median, and by about 0.3 e at most, in perchlorates, where our DFT code's match a calculation with all the electrons."}, "notes": ["A Bader charge is not an oxidation state: in a salt it's usually smaller, and in an alloy it also counts how the atoms share the space.", "Our own script averages the atoms' charges, and gives any maximum of the density on a bond between two like atoms of a non-metal or metalloid to those atoms.", "Electrons between the atoms, as in an electride, count as an atom's unless the density has a maximum there.", "The values leave out spin–orbit coupling."], "structure": {"cell": {"a": 3.189, "c": 15.921}, "sites": [["Ta", "2g", 0, 0, 0.1956], ["Ta", "2g", 0, 0, 0.3984], ["V", "1a", 0, 0, 0], ["Mo", "1d", 0.5, 0.5, 0.5], ["Mo", "2h", 0.5, 0.5, 0.0936], ["Mo", "2h", 0.5, 0.5, 0.2966]], "relaxed_in": "r²SCAN", "starting_structure": "a calculated one from the Alexandria database"}, "values": {"mean_charges_e": {"Ta": 0.55, "V": 0.67, "Mo": -0.58}, "mean_basin_volumes_Å3": {"Ta": 15.4, "V": 11.3, "Mo": 17.8}}, "ground_state": {"method": "r²SCAN", "program": "our DFT code", "energy_above_hull_meV_per_atom": 31, "magnetic_order": "none"}, "run_times": {"this_property": ["Our DFT code, r²SCAN single point with Bader charges (10 atoms, 512 k-points): 43 s on 4 vCPUs (AMD EPYC)."]}}